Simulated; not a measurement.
{"formula": "Ba4TiP4", "space_group": "P-43n", "property": "effective masses", "method": {"name": "r²SCAN+rVV10 without spin–orbit coupling or phonons, as the bare bands' conductivity masses, averaged over each edge's carriers at 300 K", "program": "The DFT code and BoltzTraP2 26.3.1", "known_error": "In our tests against HSE06 with spin–orbit coupling, r²SCAN's mean masses were 8% off for the electrons of 12 semiconductors and 13% off for the holes of nine, which were mostly too light."}, "notes": ["The distance to the next band is the least at one k-point, among the states within 0.1 eV of the edge.", "Spin–orbit coupling splits a degenerate valence top, and in our tests on nine cubic crystals made the holes' density-of-states mass 1.8 times lighter.", "The remaining notes are on the crystal's structure and ground state.", "The gap in r²SCAN+rVV10 is typically 20 to 30% too narrow, by our tests."], "values": {"electron_mass_mₑ": 1.4, "electron_density_of_states_mass_mₑ": 1.8, "effective_density_of_conduction_states_at_300_K_per_cm3": 6.2e+19, "conduction_bottom_at": "Γ", "distance_to_the_next_conduction_band_eV": 0.0, "hole_mass_mₑ": 1.5, "hole_density_of_states_mass_mₑ": 3.5, "effective_density_of_valence_states_at_300_K_per_cm3": 1.6e+20, "valence_top_at": "Γ", "distance_to_the_next_valence_band_eV": 0.0}, "structure": {"cell": {"a": 13.169}, "sites": [["Ba", "8e", 0.1493, 0.1493, 0.1493], ["Ba", "24i", 0.0911, 0.3508, 0.8634], ["Ti", "2a", 0, 0, 0], ["Ti", "6c", 0.25, 0.5, 0], ["P", "8e", 0.3952, 0.3952, 0.3952], ["P", "24i", 0.1039, 0.3501, 0.6109]], "relaxed_in": "r²SCAN+rVV10", "starting_structure": "a measured one from the Crystallography Open Database"}, "ground_state": {"method": "r²SCAN+rVV10", "program": "dft", "energy_above_hull_meV_per_atom": 0, "magnetic_order": "none"}, "notes_on_the_results": {"notes": ["Two bands meet at the conduction bottom.", "Three bands meet at the valence top."]}, "run_times": {"this_property": ["r²SCAN+rVV10 single point with band energies, 6 runs (72 atoms, 4 k-points): from 37 s (bands at 6 k-points) to 47 min (bands at 320 k-points) on 16 vCPUs (AMD EPYC), summing to 82 min.", "BoltzTraP2, band interpolation and Boltzmann transport (72 atoms, 35 bands, 83 irreducible k-points): 7 s on 4 vCPUs (Intel Xeon).", "Together these used 22 vCPU-hours."]}}